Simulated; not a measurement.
{"formula": "NbMnGe", "space_group": "P-62m", "property": "Bader charges", "method": {"name": "r²SCAN, with Bader's analysis of the density", "program": "our DFT code", "known_error": "In our tests on over 100 crystals, our DFT code's and VASP's mean charges of an element differed by 0.01 e in the median, and by about 0.3 e at most, in perchlorates, where our DFT code's match a calculation with all the electrons."}, "notes": ["Sites are numbered by element in the order of the structure's list, and are given only where an element's atoms differ by 0.05 e or more.", "A Bader charge is not an oxidation state: in a salt it's usually smaller, and in an alloy it also counts how the atoms share the space.", "Our own script averages the atoms' charges, and gives any maximum of the density on a bond between two like atoms of a non-metal or metalloid to those atoms.", "Electrons between the atoms, as in an electride, count as an atom's unless the density has a maximum there.", "The remaining notes are on the crystal's structure and ground state.", "A non-collinear magnetic order, of which none was calculated, may be lower.", "r²SCAN can give a metal moments that are too large, or that the real one lacks, and can choose the wrong order.", "r²SCAN's large moments on Mn made several metals' volumes over 5% too large in our tests."], "caution": "The crystal's structure or ground state is in some doubt; see the notes after the results.", "values": {"mean_charges_e": {"Nb": 0.92, "Mn": 0.31, "Ge": -1.23}, "charges_of_unlike_sites_e": {"Ge1": -1.13, "Ge2": -1.28}, "mean_basin_volumes_Å3": {"Nb": 15.5, "Mn": 12.4, "Ge": 18.2}}, "structure": {"cell": {"a": 6.649, "c": 3.618}, "sites": [["Nb", "3f", 0.4114, 0, 0], ["Mn", "3g", 0.7486, 0, 0.5], ["Ge", "1a", 0, 0, 0], ["Ge", "2d", "1/3", "2/3", 0.5]], "relaxed_in": "r²SCAN", "starting_structure": "a measured one from the Crystallography Open Database"}, "ground_state": {"method": "r²SCAN", "program": "our DFT code", "energy_above_hull_meV_per_atom": 0, "magnetic_order": "antiferromagnetic"}, "notes_on_the_results": {"notes": ["The remaining notes are on the crystal's structure and ground state.", "In its magnetic order, a distortion shifts atoms by up to 0.02 Å, which is averaged out in the structure that is given."]}, "run_times": {"this_property": ["Our DFT code, r²SCAN single point with Bader charges (18 atoms, 360 k-points, spin-polarised): 1.7 min on 16 vCPUs (AMD EPYC)."]}}